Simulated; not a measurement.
{"formula": "Lu5Sn3", "space_group": "P6_3/mcm", "property": "relaxed structure and ground state", "method": {"name": "rev-vdW-DF2", "program": "VASP 6.6.1", "in_general": "The crystal is relaxed with density functional theory in VASP, a plane-wave PAW code, using rev-vdW-DF2, a nonlocal van der Waals functional, with spin. DFT starts from a learned potential's guess (PET-MAD or PET-OMat) where that lies near the starting structure, and from the starting structure too where the guess goes far. A few collinear magnetic orders are tried wherever a moment survives, and the relaxation keeps the starting symmetry unless such an order lowers it. All this is at 0 K, for perfectly ordered crystals, without zero-point energy, spin–orbit coupling or a Hubbard U. VASP gives the energies, forces and stresses, and our own optimiser moves the atoms and the cell, with the stress corrected for the finite cutoff."}, "values": {"volume_Å3_per_atom": 25.94, "density_g_per_cm3": 9.85, "formation_energy_eV_per_atom": -0.674, "band_gap_eV": 0.0, "magnetic_order": "none"}, "structure": {"cell": {"a": 8.702, "c": 6.329}, "sites": [["Lu", "4d", "1/3", "2/3", 0], ["Lu", "6g", 0.2361, 0, 0.25], ["Sn", "6g", 0.6047, 0, 0.25]], "relaxed_in": "rev-vdW-DF2", "starting_structure": "a calculated one from the Materials Project", "before_relaxation": {"space_group": "P6_3/mcm", "cell": {"a": 8.708, "c": 6.368}, "sites": [["Lu", "4d", "1/3", "2/3", 0], ["Lu", "6g", 0.2373, 0, 0.25], ["Sn", "6g", 0.6054, 0, 0.25]]}}, "notes_on_the_results": {"notes": ["Relaxed Lu₅Sn₃: space group P6_3/mcm, 16 atoms in the primitive cell, 25.94 Å³ per atom, 9.85 g/cm³", "Neighbours: Lu1 has 6 Sn at 3.11 Å and 8 Lu (2 at 3.16 and 6 at 3.75 Å). Lu2 has 5 Sn (2 at 3.00, 1 at 3.21 and 2 at 3.45 Å) and 10 Lu (2 at 3.56, 4 at 3.75 and 4 at 3.77 Å). Sn has 9 Lu at 3.00 to 3.45 Å and 2 Sn at 3.65 Å.", "Formation energy: −0.674 eV per atom, from hcp Lu (space group P6_3/mmc) and grey Sn (space group Fd-3m).", "Magnetism: no moments. No lower state came from starting with parallel spins.", "Band gap (rev-vdW-DF2): none, so it is a metal. The density of states at the Fermi level, averaged over about 0.1 eV, is 0.55 per eV per atom."]}, "run_times": {"this_calculation": ["VASP, rev-vdW-DF2 single point, 4 runs (16 atoms): from 2.4 min (80 k-points, light settings) to 6.2 min (175 k-points) on 32 vCPUs, summing to 19 min.", "The learned potential PET-OMat, finite-difference Hessian to precondition DFT's relaxation (16 atoms): 7 s on 4 vCPUs (AMD EPYC).", "VASP, rev-vdW-DF2 relaxation (16 atoms, 80 k-points, 5 steps): 16 min on 32 vCPUs (Intel Xeon).", "VASP, rev-vdW-DF2 single point with band energies (16 atoms, 175 k-points, bands at 47 k-points): 11 min on 32 vCPUs (AMD EPYC).", "Together these used 25 vCPU-hours."]}}